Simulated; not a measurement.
{"formula": "HfZrNiP", "space_group": "P2_1/m", "property": "electric field gradients and quadrupole couplings", "method": {"name": "r²SCAN", "program": "our DFT code", "known_error": "In our tests on 74 crystals, 83 quadrupole couplings of various elements lay typically 10% from the measured ones, and within 25% four times in five, though small ones can be far off."}, "notes": ["The gradients are for atoms at rest. Vzz is the tensor's principal value of largest size. A coupling is the size of eQVzz/h, for the isotope's tabulated quadrupole moment Q (Stone, IAEA, INDC(NDS)-0833, 2021).", "Spin–orbit coupling is left out, which can move the gradients at and beside Hf. In our tests it moved some heavy elements' by next to nothing, and Bi's in Bi₂Se₃ by over half.", "The gradient at Ni is less sure than the known error says. In our repeats of gradients over 0.3 × 10²¹ V/m² that passed our other checks, our DFT code's and VASP's sizes differed by over a quarter at 17 of 48 sites of Ni and 12 of 44 of Ir, against 4% of all others."], "caution": "Some of these results are doubtful; see the notes after them.", "values": {"sites": {"Hf": {"Vzz_1e21_V_per_m2": -8.37, "asymmetry": 0.34, "Vzz_axis": "towards a neighbouring Ni", "isotope": "177Hf", "quadrupole_coupling_size_MHz": 682, "highest_NQR_line_MHz": 144}, "Zr": {"Vzz_1e21_V_per_m2": -2.65, "asymmetry": 0.28, "isotope": "91Zr", "quadrupole_coupling_size_MHz": 11.3, "highest_NQR_line_MHz": 3.33}, "Ni": {"Vzz_1e21_V_per_m2": -3.06, "asymmetry": 0.28, "isotope": "61Ni", "quadrupole_coupling_size_MHz": 12.0, "highest_NQR_line_MHz": 6.08}, "P": {"Vzz_1e21_V_per_m2": 0.82, "asymmetry": 0.26}}}, "structure": {"cell": {"a": 5.189, "b": 3.606, "c": 7.446, "beta": 109.66}, "sites": [["Hf", "2e", 0.2212, 0.25, 0.4293], ["Zr", "2e", 0.7157, 0.25, 0.9257], ["Ni", "2e", 0.6479, 0.25, 0.2966], ["P", "2e", 0.1426, 0.25, 0.7869]], "relaxed_in": "r²SCAN", "starting_structure": "a calculated one, made by putting other elements into a structure from the Materials Project or the Crystallography Open Database and relaxing it with the learned potential PET-OMat"}, "ground_state": {"method": "r²SCAN", "program": "our DFT code", "energy_above_hull_meV_per_atom": 0, "magnetic_order": "none"}, "notes_on_the_results": {"notes": ["At Zr, Ni and P, a coarser mesh of k-points may change the gradient by up to a quarter, or by 0.04 × 10²¹ V/m² where it is small."]}, "run_times": {"this_property": ["Our DFT code, r²SCAN single point with electric field gradients, 2 runs (8 atoms): 25 s (1,404 k-points) and 51 s (3,024 k-points) on 16 vCPUs (AMD EPYC)."]}}